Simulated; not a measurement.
{"formula": "CaAg2CuF6", "space_group": "P2_1/c", "property": "magnetic ground state among collinear orders", "method": {"name": "r²SCAN+U (U = 3 eV on Cu)", "program": "dft", "known_error": "It can choose the wrong order, or give one to a crystal that really has none, and on three antiferromagnets of divalent Cu in our tests, r²SCAN with a U made the strongest coupling 1.3 to 1.9 times the measured one. Its competing phases and elements may have used any of our builds. Put on one zero, their energies agreed within 0.13 meV per atom in nine of ten, but about one magnetic run in fifty ended in another state."}, "notes": ["The moments are spins alone, and a site's is that within a sphere whose radius is about 0.4 of its atom's shortest bond.", "A label such as F2 counts that element's sites, in the structure's order.", "In our tests on five chlorides and bromides, the gap in r²SCAN with a U was up to 1.5 eV too narrow. We have tested no fluoride, whose gap may be several eV too narrow.", "Where Cu is beyond divalent, the gap and the moments can be false: r²SCAN with a U gave both to LaCuO₃, whose films are paramagnetic metals (Wang et al., arXiv:2504.07369, 2025)."], "caution": "Some of these results are doubtful; see the notes after them.", "structure": {"cell": {"a": 5.64, "b": 5.706, "c": 10.057, "beta": 121.78}, "sites": [["Ag", "4e", 0.2709, 0.0462, 0.754], ["Ca", "2a", 0, 0, 0], ["Cu", "2d", 0.5, 0, 0.5], ["F", "4e", 0.1415, 0.043, 0.2509], ["F", "4e", 0.2858, 0.6911, 0.0581], ["F", "4e", 0.3727, 0.2239, 0.0564]], "relaxed_in": "r²SCAN+U (U = 3 eV on Cu)", "starting_structure": "a calculated one from the Alexandria database"}, "values": {"magnetic_order": "ferromagnetic", "kind_of_order_is_decided_in_this_method": false, "net_moment_μB_per_formula_unit": 1.0, "magnetisation_T": 0.085, "site_moments_μB": {"Cu": 0.82, "F2": 0.04, "F3": 0.04}, "list_of_orders": [{"order": "spins opposed in all of the Cu–Cu pairs at 5.64 Å, none at 5.71 Å and none at 5.78 Å", "energy_meV_per_magnetic_atom": -0.1}, {"order": "spins opposed in all of the Cu–Cu pairs at 5.64 Å, none at 5.71 Å and half at 5.78 Å", "energy_meV_per_magnetic_atom": -0.1}, {"order": "spins opposed in none of the Cu–Cu pairs at 5.64 Å, all at 5.71 Å and half at 5.78 Å", "energy_meV_per_magnetic_atom": -0.1}, {"order": "spins opposed in all of the Cu–Cu pairs at 5.64 Å, none at 5.71 Å and all at 5.78 Å", "energy_meV_per_magnetic_atom": -0.1}, {"order": "parallel spins", "energy_meV_per_magnetic_atom": 0}]}, "ground_state": {"method": "r²SCAN+U", "program": "dft", "energy_above_hull_meV_per_atom": 48}, "notes_on_the_results": {"notes": ["By their coarse meshes of k-points, the list's energies can be several meV off.", "The lowest orders that were compared lie within 1 meV per magnetic atom of each other, so in this method the crystal would order only below about 10 K, if at all, unless other pairs of spins couple more strongly.", "The magnetic order is undecided, since the lowest states are too close to rank with confidence. One of them has opposed spins and no net moment, and the values are for another.", "This is the lowest state found from nine collinear starts. The list's distances and energies, per Cu, are from rougher runs with fewer k-points, on the structure relaxed from parallel spins. The differences below zero are too small for those runs to tell, and the lowest had no final run. In the rougher runs, an opposed order at −0.1 meV per Cu has a gap in r²SCAN+U that is 0.06 eV wider than parallel spins'. The list leaves out further states, from 0.0 up.", "The electrons with a U may settle in several states, and this is the lowest that a search found in this cell."]}}